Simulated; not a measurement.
{"formula": "Mg5TeSe4", "space_group": "P3m1", "property": "spontaneous polarisation and its reversal", "method": {"name": "r²SCAN+rVV10, by the Berry phase along a path from a relaxed non-polar structure, at 0 K", "program": "The DFT code, with our own scripts for that structure, the path, the branch and the barrier", "known_error": "In our tests on 22 ferroelectric phases, the polarisation at 0 K was typically 28% from the one measured at finite temperature and usually too high, by half or more in all five with barriers under 5 meV per atom. At worst it was 6.6 times the measured one in SrBi₂Ta₂O₉ and 3.5 times in Sn₂P₂S₆, or 1.9 and 2.3 times other published values, which we took up only after seeing those misses. No measurement tests the barrier or the field."}, "notes": ["The polarisation is the change from the reference, a non-polar structure halfway to the reversed crystal, on the one branch that the Berry phase follows over 6 points of a path from there to the crystal, which are interpolated and not relaxed. It is the charge that this route carries, and one that moves other atoms, or turns whole molecules, can give another size or the opposite sign.", "The reference was relaxed with its symmetry held, and is given with its own axes, origin and order of sites.", "The shifts of the crystal's sites run from the reference to the crystal, and are measured from the mean of the Se atoms.", "The ideal field comes from the path's steepest slope of the energy against the polarisation, with the whole crystal turning over at once. Real crystals switch at far lower fields, by moving the walls between domains, if they don't break down first.", "Of three far references that were found, DFT was given only the one that a learned potential, PET-OMat, chose after relaxing each itself. No value here is the potential's.", "References were sought only in the crystal's primitive cell. An antipolar order that needs a larger cell wasn't tried, and could lie far lower, even below the crystal.", "Beside a near reference, a far one is taken for the top of the polar well only where a firm path with a low barrier leads to it.", "The values leave out spin–orbit coupling.", "The remaining notes are on the crystal's structure and ground state.", "The gap in r²SCAN+rVV10 is typically 20 to 30% too narrow, by our tests.", "With spin–orbit coupling a gap in r²SCAN+rVV10 is usually too narrow, so it needn't be nearer the real one than the gap without."], "caution": "Some of these results are doubtful; see the notes after them.", "structure": {"cell": {"a": 4.278, "c": 34.591}, "sites": [["Mg", "1a", 0, 0, 0], ["Mg", "1a", 0, 0, 0.1933], ["Mg", "1a", 0, 0, 0.3869], ["Mg", "1a", 0, 0, 0.5804], ["Mg", "1a", 0, 0, 0.7903], ["Mg", "1b", "1/3", "2/3", 0.0966], ["Mg", "1b", "1/3", "2/3", 0.2901], ["Mg", "1b", "1/3", "2/3", 0.4836], ["Mg", "1b", "1/3", "2/3", 0.6771], ["Mg", "1b", "1/3", "2/3", 0.8869], ["Te", "1a", 0, 0, 0.7096], ["Te", "1a", 0, 0, 0.9193], ["Se", "1a", 0, 0, 0.119], ["Se", "1a", 0, 0, 0.3125], ["Se", "1a", 0, 0, 0.506], ["Se", "1b", "1/3", "2/3", 0.0222], ["Se", "1b", "1/3", "2/3", 0.2157], ["Se", "1b", "1/3", "2/3", 0.4093], ["Se", "1b", "1/3", "2/3", 0.6028], ["Se", "1b", "1/3", "2/3", 0.8125]], "relaxed_in": "r²SCAN+rVV10", "starting_structure": "a calculated one from the Alexandria database"}, "values": {"spontaneous_polarisation_μC_per_cm2": 48.8, "switching_barrier_upper_bound_meV_per_atom": 67.1, "polar_well_depth_upper_bound_meV_per_atom": 59.4, "ideal_switching_field_upper_bound_MV_per_cm": 28.6, "its_components_along_the_axes_μC_per_cm2": {"c": -48.8}, "quanta_between_branches_μC_per_cm2": {"c": 101}, "shifts_along_the_polarisation_Å": {"Mg1": 1.04, "Mg2": 0.85, "Mg3": 0.71, "Mg4": 0.5, "Mg5": 0.77, "Mg6": 0.79, "Mg7": 0.78, "Mg8": 0.76, "Mg9": 1.43, "Mg10": 0.68, "Te1": -0.14, "Te2": 0.01, "Se1": 0.12, "Se2": 0.0, "Se3": -0.12, "Se4": 0.07, "Se5": 0.03, "Se6": -0.03, "Se7": -0.07, "Se8": 0.0}, "reference_band_gap_eV": 1.92, "reference_energy_above_the_crystal_meV_per_atom": 59.4, "reference_structure": {"space_group": "P-6m2", "cell": {"a": 4.553, "c": 28.951}, "sites": [["Mg", "1a", 0, 0, 0], ["Mg", "1d", "1/3", "2/3", 0.5], ["Mg", "2g", 0, 0, 0.2177], ["Mg", "2g", 0, 0, 0.4053], ["Mg", "2h", "1/3", "2/3", 0.0941], ["Mg", "2h", "1/3", "2/3", 0.307], ["Te", "2g", 0, 0, 0.1069], ["Se", "1b", 0, 0, 0.5], ["Se", "1c", "1/3", "2/3", 0], ["Se", "2g", 0, 0, 0.3099], ["Se", "2h", "1/3", "2/3", 0.2116], ["Se", "2h", "1/3", "2/3", 0.4042]]}}, "ground_state": {"method": "r²SCAN+rVV10", "program": "dft", "energy_above_hull_meV_per_atom": 31, "magnetic_order": "none"}, "notes_on_the_results": {"notes": ["Those differ slightly, which adds to the error of any difference between the runs, and can by itself fail a check.", "The path has a hump, 62% of the way from the crystal to the reference. It may be far smaller or absent on a better path, and another route could be easier. Without the hump, the barrier would be the reference's own height.", "The path has a gap at every point that was calculated.", "The search went on to far references, which take a large shear, or a shift of over 1.2 Å for some atom or 0.56 Å as a root mean square. Their paths' values are printed only for comparison, since a real crystal may well not switch by so long a route.", "A far one, in space group P4/mmm, lies 8.3 meV per atom above the crystal. Its unrelaxed path's barrier is 123 meV per atom, and it carries 48.8 μC/cm²."]}, "run_times": {"this_property": ["r²SCAN+rVV10 relaxation, 5 runs (20 atoms): from 13 s (32 k-points, 3 steps) to 20 s (27 k-points, 8 steps) on 16 vCPUs (AMD EPYC), summing to 82 s.", "r²SCAN+rVV10 single point (20 atoms, 128 k-points): 15 s on 16 vCPUs (AMD EPYC).", "r²SCAN+rVV10 single point with band energies, 3 runs (20 atoms): from 12 s (32 k-points, bands at 22 k-points) to 14 s (32 k-points, bands at 55 k-points) on 16 vCPUs (AMD EPYC), summing to 40 s.", "r²SCAN+rVV10 single point with band energies (20 atoms, 25 k-points, bands at 3 k-points): 16 s on 4 vCPUs (AMD EPYC).", "r²SCAN+rVV10 single point with Berry-phase polarisation, 3 runs (20 atoms, 72 k-points): 32 to 34 s each on 4 vCPUs (AMD EPYC), summing to 98 s.", "r²SCAN+rVV10 single point with Berry-phase polarisation, 14 runs (20 atoms): from 12 s (72 k-points) to 22 s (98 k-points) on 16 vCPUs (AMD EPYC), summing to 4.0 min.", "The learned potential PET-OMat, screening of polarisation-switching paths (20 atoms, 3 paths): 26 s on 4 vCPUs (AMD EPYC).", "r²SCAN+rVV10 single point with Berry-phase polarisation (20 atoms, 98 k-points): 79 s on 16 vCPUs (AMD EPYC).", "Together these used 2.2 vCPU-hours."]}}